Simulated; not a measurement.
{"material": "amorphous B₅₅La₃₆Si₉ oxynitride with 23% N", "family": "silicate glasses and oxynitrides", "design": {"base": "B", "second": "Si", "second_percent": 9, "third": "La", "third_percent": 36, "fourth": null, "fourth_percent": 0, "nitrogen": 23}, "nominal_atomic_percent": {"B": 23.05, "La": 15.09, "N": 13.36, "O": 44.72, "Si": 3.77}, "method": "One cell of this glass, which learned potentials quenched from the melt and DFT then relaxed. One cell's values scatter about the glass's. Springs kept the hot anions from pairing. So fast a quench leaves more disorder than a real glass has, and the composition may really crystallise or unmix. VASP then calculated the cells in r²SCAN+rVV10 at one k-point, without spin. A cell counts as relaxed if no force is over 0.15 eV/Å. A learned potential proposes how the ions follow a strain or a field, and directions in which it slides are pinned. That can leave one cell's modulus a fifth too high. The moduli are Voigt's averages, an upper bound. Neighbours are counted within 1.32 times the cation's usual distance to its three nearest anions, and their means are over the cations. The mean bond length averages each kind of bond's median. The formation energy is from the elements' crystals and molecules, whose runs had their own cutoff and k-meshes, with no correction. The electrons' responses are plain r²SCAN's. The spectrum is of independent electrons on a finer mesh, with the empty bands raised by HSE06's shift. Tauc's line is fitted where α is 30,000 to 200,000 per cm, and no gap is given where it ends well below the cells' lowest transitions. The index is at 633 nm, from ε∞ in a finite field, with that spectrum's dispersion.", "check_against_measurements": {"summary": "Against measurements on dense films and bulk glasses of oxides and oxynitrides, this method's mean error, and its root-mean-square error in a change, were: density 1% low and 5% (45 cases); Young's modulus 18% low and 21% (29 cases); index 1% high and 3% (34 cases); dielectric constant κ 3% low and 37% (76 cases); Tauc gap 13% low and 23% (31 cases, and 1 with no value). Over amorphous materials of all sorts, they were 1% high and 2% for 50 bond lengths, and 1% high and 13% for 53 coordination numbers. No formation energy or thermal conductivity was compared.", "properties": {"density": {"bar": "met", "least_change_taken_as_resolved": "12%"}, "Young's modulus": {"bar": "missed, with an error in a change of 21% (23% among films), against a bar of 11% and 64% for predicting no change", "least_change_taken_as_resolved": "26%"}, "refractive index": {"bar": "missed, with an error in a change of 4.1% among films, against a bar of 3.5% and 19% for predicting no change", "least_change_taken_as_resolved": "7%"}, "dielectric constant κ": {"bar": "missed, with an error in a change of 37% (45% among films), against a bar of 15% and 90% for predicting no change", "least_change_taken_as_resolved": "57%"}, "Tauc gap": {"bar": "missed, with an error in a change of 23%, against a bar of 9% and 39% for predicting no change", "least_change_taken_as_resolved": "26%"}, "mean bond length": {"bar": "missed, with an error in a change of 2.7% among films, against a bar of 2% and 22% for predicting no change", "least_change_taken_as_resolved": "4%"}, "mean coordination number": {"bar": "missed, with an error in a change of 13% (15% among films), against a bar of 10% and 69% for predicting no change", "least_change_taken_as_resolved": "17%"}}}, "atoms_in_the_cell": {"B": 23, "La": 16, "N": 13, "O": 45, "Si": 3}, "density_g_per_cm3": 4.377, "youngs_modulus_gpa": 76.838, "mean_coordination": 4.738, "mean_bond_length_angstrom": 2.092, "formation_energy_ev_per_atom": -2.711, "bulk_modulus_gpa": 75.076, "shear_modulus_gpa": 28.899, "failures": [], "structure_from_the_learned_potential": {"cubic_cell_side_angstrom": 10.959, "positions_angstrom": {"B": [[2.213, 0.484, 4.412], [0.503, 7.529, 10.157], [9.439, 1.276, 9.251], [5.594, 7.628, 7.331], [8.135, 5.586, 9.336], [7.943, 8.814, 7.664], [6.944, 4.837, 3.206], [0.866, 6.418, 1.296], [1.621, 4.209, 0.765], [1.169, 7.866, 5.779], [0.037, 5.236, 3.544], [4.646, 1.565, 9.113], [3.869, 10.678, 10.848], [6.064, 9.715, 6.193], [2.095, 1.352, 8.412], [9.016, 2.609, 7.339], [0.747, 7.897, 8.328], [6.219, 0.568, 10.762], [3.373, 4.432, 6.372], [3.212, 6.172, 1.447], [3.883, 8.597, 1.406], [5.869, 2.701, 3.489], [7.873, 9.145, 3.048]], "La": [[0.862, 8.722, 3.117], [3.09, 9.697, 6.947], [8.249, 2.883, 0.398], [9.497, 2.953, 4.43], [5.276, 10.732, 3.541], [3.299, 6.103, 9.307], [8.93, 6.459, 1.668], [10.815, 4.179, 8.885], [9.349, 9.708, 10.687], [4.69, 7.03, 4.395], [8.597, 7.061, 5.352], [6.227, 8.382, 10.03], [10.502, 10.607, 6.502], [2.959, 3.47, 3.529], [1.076, 1.392, 0.739], [6.338, 4.259, 7.676]], "N": [[3.59, 1.337, 8.069], [4.456, 7.709, 8.191], [3.412, 0.724, 5.228], [1.042, 8.413, 7.099], [0.372, 6.265, 2.615], [7.894, 2.582, 6.448], [2.044, 5.627, 0.758], [8.952, 2.559, 8.805], [6.522, 8.853, 7.276], [0.251, 7.477, 0.569], [6.543, 10.957, 5.776], [4.826, 0.535, 10.161], [0.984, 6.645, 9.078]], "O": [[10.617, 10.478, 1.927], [4.511, 9.589, 0.655], [9.822, 1.19, 10.604], [8.062, 10.464, 2.556], [7.033, 6.118, 3.61], [3.754, 7.346, 0.757], [9.744, 0.507, 4.381], [0.383, 3.868, 0.289], [5.297, 2.42, 6.162], [1.982, 1.154, 3.234], [9.466, 0.127, 8.546], [6.612, 8.778, 3.368], [7.862, 4.262, 2.376], [6.007, 6.588, 6.489], [6.777, 5.826, 9.535], [0.637, 4.013, 3.676], [1.405, 10.398, 4.836], [7.096, 10.564, 10.37], [4.947, 9.194, 5.485], [2.79, 3.16, 6.135], [1.424, 0.394, 7.71], [9.459, 1.851, 2.241], [3.518, 8.79, 2.676], [5.511, 2.592, 9.038], [8.954, 5.233, 10.402], [9.776, 5.368, 4.227], [3.838, 4.681, 7.624], [4.84, 2.086, 2.936], [6.548, 1.51, 0.708], [3.767, 5.728, 2.547], [6.89, 1.962, 4.095], [10.266, 2.826, 6.776], [5.865, 4.08, 3.66], [8.28, 8.429, 8.911], [3.507, 5.195, 5.288], [8.619, 5.404, 8.045], [2.38, 7.839, 5.146], [8.876, 8.945, 6.676], [2.545, 10.75, 10.912], [7.885, 8.092, 0.642], [8.987, 8.372, 3.319], [2.478, 3.26, 1.211], [0.25, 8.718, 9.405], [1.528, 2.261, 9.247], [0.002, 7.753, 5.061]], "Si": [[9.488, 0.323, 2.796], [6.729, 1.616, 5.766], [3.756, 1.838, 6.424]]}}, "structure_relaxed_by_dft": {"cubic_cell_side_angstrom": 10.947, "positions_angstrom": {"B": [[2.219, 0.484, 4.397], [0.436, 7.529, 10.143], [9.407, 1.279, 9.231], [5.613, 7.632, 7.308], [8.15, 5.592, 9.29], [7.98, 8.752, 7.716], [6.908, 4.828, 3.227], [0.86, 6.43, 1.294], [1.622, 4.221, 0.762], [1.22, 7.838, 5.791], [0.074, 5.228, 3.545], [4.629, 1.615, 9.104], [3.852, 10.693, 10.818], [6.118, 9.709, 6.224], [2.086, 1.364, 8.404], [8.985, 2.642, 7.331], [0.715, 7.899, 8.32], [6.197, 0.538, 10.71], [3.325, 4.433, 6.331], [3.253, 6.16, 1.402], [3.866, 8.61, 1.375], [5.883, 2.677, 3.469], [7.834, 9.09, 3.054]], "La": [[0.863, 8.704, 3.139], [3.132, 9.725, 6.927], [8.232, 2.891, 0.385], [9.521, 2.939, 4.432], [5.321, 10.733, 3.539], [3.225, 6.192, 9.228], [8.928, 6.432, 1.712], [10.811, 4.162, 8.888], [9.303, 9.702, 10.686], [4.674, 7.041, 4.377], [8.614, 6.986, 5.417], [6.207, 8.281, 10.079], [10.509, 10.557, 6.525], [3.011, 3.466, 3.486], [1.059, 1.397, 0.756], [6.289, 4.299, 7.651]], "N": [[3.576, 1.379, 8.054], [4.46, 7.732, 8.152], [3.428, 0.734, 5.198], [1.125, 8.383, 7.115], [0.369, 6.274, 2.617], [7.869, 2.677, 6.42], [2.044, 5.636, 0.759], [8.923, 2.558, 8.79], [6.576, 8.826, 7.287], [0.23, 7.488, 0.577], [6.553, 0.021, 5.812], [4.794, 0.581, 10.145], [0.855, 6.625, 9.055]], "O": [[10.587, 10.448, 1.945], [4.506, 9.606, 0.636], [9.806, 1.182, 10.585], [8.026, 10.427, 2.586], [7.034, 6.087, 3.688], [3.779, 7.354, 0.715], [9.72, 0.49, 4.409], [0.368, 3.881, 0.305], [5.282, 2.443, 6.151], [1.973, 1.156, 3.223], [9.412, 0.124, 8.52], [6.551, 8.732, 3.327], [7.786, 4.271, 2.334], [6.006, 6.577, 6.472], [6.785, 5.827, 9.493], [0.691, 4.015, 3.694], [1.416, 10.387, 4.846], [7.019, 10.47, 10.316], [4.999, 9.174, 5.507], [2.755, 3.155, 6.087], [1.418, 0.398, 7.706], [9.43, 1.836, 2.254], [3.471, 8.784, 2.64], [5.5, 2.647, 9.033], [8.954, 5.217, 10.362], [9.775, 5.343, 4.205], [3.741, 4.707, 7.598], [4.874, 2.066, 2.865], [6.598, 1.459, 0.664], [3.866, 5.697, 2.467], [6.889, 1.929, 4.093], [10.251, 2.824, 6.77], [5.849, 4.049, 3.699], [8.285, 8.365, 8.973], [3.503, 5.184, 5.24], [8.623, 5.42, 7.987], [2.423, 7.83, 5.132], [8.945, 8.853, 6.747], [2.521, 10.75, 10.896], [7.877, 8.07, 0.696], [8.943, 8.33, 3.371], [2.481, 3.257, 1.191], [0.245, 8.746, 9.4], [1.506, 2.265, 9.245], [0.038, 7.698, 5.095]], "Si": [[9.454, 0.305, 2.819], [6.728, 1.644, 5.781], [3.742, 1.849, 6.399]]}}, "run_times": ["melt and quench on the learned potential PET-MAD-S 1.6 (with VASP's single points, to correct its pressure), 6 runs (98 to 102 atoms): 3,812 to 7,224 s each on 4 vCPUs (AMD EPYC, Intel Xeon).", "r²SCAN+rVV10 relaxation in VASP, 6 runs (98 to 102 atoms): 283 to 972 s each on 16 vCPUs (AMD EPYC, Intel Xeon).", "r²SCAN response to a field in VASP, 4 runs (98 to 102 atoms): 853 to 4,982 s each on 16 vCPUs (AMD EPYC, Intel Xeon).", "r²SCAN+rVV10 force constants in VASP, 4 runs (98 to 102 atoms): 808 to 1,060 s each on 16 vCPUs (AMD EPYC).", "r²SCAN+rVV10 elastic constants in VASP, 6 runs (98 to 102 atoms): 1,021 to 2,117 s each on 16 vCPUs (AMD EPYC, Intel Xeon).", "HSE06 levels in VASP, 4 runs (98 to 102 atoms): 138 to 253 s each on 16 vCPUs (AMD EPYC, Intel Xeon).", "r²SCAN optical spectrum in VASP, 4 runs (98 to 102 atoms): 511 to 1,601 s each on 16 vCPUs (AMD EPYC, Intel Xeon)."]}